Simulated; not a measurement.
{"formula": "Ca3LaGa2", "space_group": "Pmc2_1", "property": "orbital make-up of the electronic states", "method": {"name": "r²SCAN, with Löwdin's projections of the states", "program": "our DFT code", "known_error": "In our tests on 61 crystals, our DFT code and VASP agreed within 0.05 eV on a centre and 1 point on a share nine times in ten, but another choice of orbitals often changes a share by 10 to 60% of itself, and typically moves a centre by 0.1 eV, or by 0.3 for an early metal's d and 0.7 for a metal's p."}, "notes": ["Our DFT code projects the states on free atoms' orbitals, made orthogonal by Löwdin's method, and our own script averages over energy, so counts and shares are approximate.", "A shell's centre is the mean energy of the middle 80% of its filled states, over all its element's atoms, and its marks are the means around their 10% and 90% points. Its count includes its share of the bonds, so a formally empty shell has one too.", "Energies are from the Fermi level, and states are counted down to −12 eV, or −17 for La 5d, Ga 4s and Ga 4p. A shell may have gaps between its marks, so its centre is a mean and needn't be a level. Weight in a distant band can pull a mark far out, and the centre too.", "Densities of states are of both spins, and are converged to about 5%, except beside narrow peaks and in dips. Those at the Fermi level are averaged over about 0.1 eV, so beside a steep edge they take in its tail.", "The rest of the states lies in shells that aren't named, such as most elements' outer s, or in no orbital, as between the atoms. Most metals' empty p shells aren't projected on, so their neighbours' counts and shares take in part of that weight.", "The empty d shell of Ca is projected on for the shares, and not for the counts.", "The d shells of Ca and La are wide enough to take in part of the neighbours' states, so their weight in the filled states and at the Fermi level can be too high.", "The f shell of La is empty in the free atom, so its count is mixed in from other states, and its weight in the filled states and at the Fermi level depends much on the projection."], "structure": {"cell": {"a": 5.057, "b": 9.498, "c": 7.406}, "sites": [["Ca", "2a", 0, 0.0721, 0], ["Ca", "2a", 0, 0.3127, 0.3666], ["Ca", "2b", 0.5, 0.1706, 0.6821], ["La", "2b", 0.5, 0.4383, 0.0475], ["Ga", "2a", 0, 0.3654, 0.7872], ["Ga", "2b", 0.5, 0.1471, 0.2575]], "relaxed_in": "r²SCAN", "starting_structure": "a calculated one from the Alexandria database"}, "values": {"filled_shells": {"La 5d": {"electrons_per_atom": 2.2, "centre_eV": -1.21, "lower_mark_eV": -4.5, "upper_mark_eV": -0.2}, "La 4f": {"electrons_per_atom": 0.1, "centre_eV": -0.64, "lower_mark_eV": -2.9, "upper_mark_eV": -0.1}, "Ga 4s": {"electrons_per_atom": 1.5, "centre_eV": -5.66, "lower_mark_eV": -6.1, "upper_mark_eV": -4.1}, "Ga 4p": {"electrons_per_atom": 3.2, "centre_eV": -0.97, "lower_mark_eV": -2.1, "upper_mark_eV": -0.2}}, "states_at_the_fermi_level_per_eV_per_atom": 0.85, "mean_states_per_eV_per_atom_in_ranges_from_the_fermi_level": {"−1.5 to 0 eV": 0.85, "−0.3 to 0 eV": 1.0, "0 to 0.3 eV": 0.54, "0 to 1.5 eV": 0.75}, "shares_at_the_fermi_level_percent": {"Ga 4p": 46, "Ca 3d": 28, "La 5d": 18, "La 4f": 2, "Ga 4s": 1, "the rest": 5}, "states_at_the_fermi_level_per_eV_per_atom_of_its_element": {"Ca 3d": 0.47, "La 5d": 0.93, "La 4f": 0.11, "Ga 4s": 0.015, "Ga 4p": 1.17}}, "ground_state": {"method": "r²SCAN", "program": "our DFT code", "energy_above_hull_meV_per_atom": 43, "magnetic_order": "none"}, "notes_on_the_results": {"notes": ["Within 1.5 eV of the Fermi level the density of states, per eV and atom and averaged over about 0.1 eV, is highest (1.24) at −0.30 eV. It stays above half of that from −1.13 to +0.13 eV. Within 1.5 eV of the Fermi level it is lowest (0.15) at +0.35 eV."]}, "run_times": {"this_property": ["Our DFT code, r²SCAN single point with density of states, 2 runs (12 atoms, 140 k-points, 819-point k-mesh for the density of states): 56 to 63 s each on 16 vCPUs (AMD EPYC).", "Of these, the runs added for the analysis of the shells (methods run: r²SCAN) used 17 vCPU-minutes.", "Of these, the runs added for the analysis of the Fermi level (methods run: r²SCAN) used 15 vCPU-minutes.", "A calculation may also rest on runs that weren't added for it."]}}